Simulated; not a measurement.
{"material": "BaZrO₃/BaZr₀.₅Ti₀.₅O₃ on BaZrO₃(001)", "family": "junctions of perovskite oxides", "design": {"substrate": "BaZrO3", "face": "001", "first": "BaZrO3", "second": "BaZr0.5Ti0.5O3"}, "junction": "BaZrO₃/BaZr₀.₅Ti₀.₅O₃ on BaZrO₃(001)", "structure": "perovskite", "substrate": "BaZrO₃", "face": "(001)", "method": {"program": "dft", "version": "0.2.0 for most permittivities and relaxations of superlattices", "settings": "PAW at 520 eV. Each layer is relaxed in r²SCAN as a strained bulk crystal. Its band edges are those of a dielectric-dependent hybrid, which is PBE0 with its share of exact exchange set once to the inverse of the layer's electronic permittivity in r²SCAN. r²SCAN adds the shifts from a finer k-mesh and from spin–orbit coupling. The potentials at the atoms of an r²SCAN superlattice line up the two layers, whose middles are held while the interfaces relax, and the barriers are the mean of its two interfaces'."}, "check_against_measurements": {"summary": "The barrier for holes was compared with five measured junctions (Schafranek et al., 2011; Treske et al., 2015; Baniecki et al., 2017; Kim et al., 2019; Hoffmann et al., 2026), which are too few for a verdict. Two of the five are photoemission values that their authors think 0.3 and 0.4 eV too small, and two more junctions were left out since laboratories disagree. Its mean error was 0.58 eV in a value, more than the measured values' mean size of 0.34 eV, and 0.43 eV in a change between two junctions, which beats predicting no change (0.73 eV) only through one of the five. Two barriers calculated as 1.1 eV were measured as 0.16 and 0.30 eV, and one calculated as −0.54 eV as 0.15 eV. HSE06, which hadn't been chosen beforehand, did better on the same five, with 0.37 eV in a value and 0.16 eV in a change. The barrier for electrons did worse than predicting no change, with a mean error of 1.2 eV on six junctions, whose values were derived from valence offsets and gaps, or from tunnelling fits that their authors call underestimates (Kim et al., 2017 and 2019; Cho et al., 2021). Alloys and the gaps are unchecked.", "properties": {"barrier for holes": {"bar": "missed, with too few cases, an error in a change of 0.43 eV, against a bar of 0.35 and 0.73 for predicting no change, and an error in a value of 0.58 eV, against a bar of 0.17", "least_change_taken_as_resolved": "0.75 eV"}}, "failed": {"barrier for electrons": "an error in a change of 0.83 eV, against a bar of 0.13 and 0.27 for predicting no change"}}, "warnings": "An alloy is one small ordered cell, the interfaces are undoped, and the atoms don't vibrate. Whether a layer could be grown, or would relax its strain, separate or take another structure, is untested. Each bulk layer keeps a centre of inversion, so a ferroelectric is calculated unpolarised. The superlattice's free planes can polarise. In five junctions with a titanate, barring their moves in the plane changed the r²SCAN line-up by up to 0.05 eV. Relaxed in the DFT code's r²SCAN, eleven alloys' lattice constants lay from 0.1% below to 0.8% above the interpolated ones, so an alloy's strains can be out by that much. Two B cations in equal amounts are in rock-salt order, whose gap may be far from a random alloy's. The layers share an AO plane at one interface and a BO₂ plane at the other, and the barriers are the mean of the two. Those planes leave no charge even where the cations' valences differ, so any electron gas is left out.", "definitions": "The barrier for electrons is the second layer's conduction edge less the first's, and that for holes is the first's valence edge less the second's. Of the four methods, the last is the result, and the only one that the check against measurements speaks of. The substrate only sets the lattice in the plane. Strain is positive under tension, against a lattice that in an alloy is interpolated linearly between calculated ones.", "barriers_from_the_first_layer_into_the_second_eV": {"r²SCAN": {"electrons": -0.915, "holes": -0.225}, "HSE06": {"electrons": -0.805, "holes": -0.228}, "dielectric-dependent hybrid": {"electrons": -0.908, "holes": -0.395}, "that hybrid with spin–orbit coupling": {"electrons": -0.885, "holes": -0.392}}, "calculated_alignment": "straddling (type I)", "layers": [{"material": "BaZrO₃", "is_an_ordered_model_of_an_alloy": false, "strains_along_the_cell_vectors_in_the_plane_percent": [0.0, 0.0], "principal_strains_in_the_plane_percent": [0.0, 0.0], "strain_along_the_growth_percent": 0.01, "mean_bonds_A": {"Zr–O": 2.103}, "mean_B_O_B_angles_degrees": {"in the plane": 179.7, "across the plane": 179.6}, "electronic_permittivity_r2scan": 4.48, "share_of_exact_exchange": 0.223, "orbitals_of_the_edges_r2scan": {"valence": {"O 2p": 1.0}, "conduction": {"Zr 4d": 1.0}}, "gap_eV": {"r²SCAN": 3.732, "HSE06": 4.691, "dielectric-dependent hybrid": 5.195, "that hybrid with spin–orbit coupling": 5.163}, "structure_before_relaxing_A": {"symbols": ["O", "O", "O", "O", "O", "O", "O", "O", "O", "O", "O", "O", "Zr", "Zr", "Zr", "Zr", "Ba", "Ba", "Ba", "Ba"], "cell": [[5.947, 0.0, 0.0], [0.0, 5.947, 0.0], [0.0, 0.0, 8.41]], "positions": [[1.338075, 1.635425, -0.210258], [4.311575, 1.338075, 0.210258], [1.635425, 4.608925, -0.210258], [4.608925, 4.311575, 0.210258], [0.297338, 0.0, 2.1025], [2.676162, 2.9735, 2.1025], [1.338075, 1.635425, 4.415258], [4.311575, 1.338075, 3.994742], [1.635425, 4.608925, 4.415258], [4.608925, 4.311575, 3.994742], [-0.297338, 0.0, 6.3075], [3.270838, 2.9735, 6.3075], [0.0, 0.0, 0.0], [2.9735, 2.9735, 0.0], [0.0, 0.0, 4.205], [2.9735, 2.9735, 4.205], [2.9735, 0.0, 2.1025], [0.0, 2.9735, 2.1025], [2.9735, 0.0, 6.3075], [0.0, 2.9735, 6.3075]]}, "structure_after_relaxing_A": {"symbols": ["O", "O", "O", "O", "O", "O", "O", "O", "O", "O", "O", "O", "Zr", "Zr", "Zr", "Zr", "Ba", "Ba", "Ba", "Ba"], "cell": [[5.947, 0.0, 0.0], [0.0, 5.947, 0.0], [0.0, 0.0, 8.410526]], "positions": [[1.486929, 1.486549, 8.405404], [4.460429, 1.486951, 0.005122], [1.486571, 4.460049, 8.405404], [4.460071, 4.460451, 0.005122], [0.007461, -0.000198, 2.102632], [2.966039, 2.973302, 2.102632], [1.486929, 1.486549, 4.210385], [4.460429, 1.486951, 4.200141], [1.486571, 4.460049, 4.210385], [4.460071, 4.460451, 4.200141], [5.939539, 0.000198, 6.307895], [2.980961, 2.973698, 6.307895], [-0.0, -0.0, 0.0], [2.9735, 2.9735, 0.0], [-0.0, -0.0, 4.205263], [2.9735, 2.9735, 4.205263], [2.973296, -0.000427, 2.102632], [0.000204, 2.973073, 2.102632], [2.973704, 0.000427, 6.307895], [-0.000204, 2.973927, 6.307895]]}}, {"material": "BaZr₀.₅Ti₀.₅O₃", "is_an_ordered_model_of_an_alloy": true, "strains_along_the_cell_vectors_in_the_plane_percent": [2.57, 2.57], "principal_strains_in_the_plane_percent": [2.57, 2.57], "strain_along_the_growth_percent": -1.66, "mean_bonds_A": {"Zr–O": 2.132, "Ti–O": 2.015}, "mean_B_O_B_angles_degrees": {"in the plane": 180.0, "across the plane": 180.0}, "electronic_permittivity_r2scan": 5.15, "share_of_exact_exchange": 0.194, "orbitals_of_the_edges_r2scan": {"valence": {"O 2p": 0.998}, "conduction": {"O 2p": 0.013, "Zr 4d": 0.294, "Ti 3d": 0.691}}, "gap_eV": {"r²SCAN": 2.593, "HSE06": 3.659, "dielectric-dependent hybrid": 3.891, "that hybrid with spin–orbit coupling": 3.887}, "structure_before_relaxing_A": {"symbols": ["O", "O", "O", "O", "O", "O", "O", "O", "O", "O", "O", "O", "Zr", "Ti", "Ti", "Zr", "Ba", "Ba", "Ba", "Ba"], "cell": [[5.947, 0.0, 0.0], [0.0, 5.947, 0.0], [0.0, 0.0, 8.075121]], "positions": [[1.338075, 1.635425, -0.201893], [4.311575, 1.338075, 0.201893], [1.635425, 4.608925, -0.201893], [4.608925, 4.311575, 0.201893], [0.297328, 0.0, 2.01878], [2.676172, 2.9735, 2.01878], [1.338075, 1.635425, 4.239454], [4.311575, 1.338075, 3.835668], [1.635425, 4.608925, 4.239454], [4.608925, 4.311575, 3.835668], [-0.297328, 0.0, 6.056341], [3.270828, 2.9735, 6.056341], [0.0, 0.0, 0.0], [2.9735, 2.9735, 0.0], [0.0, 0.0, 4.037561], [2.9735, 2.9735, 4.037561], [2.9735, 0.0, 2.01878], [0.0, 2.9735, 2.01878], [2.9735, 0.0, 6.056341], [0.0, 2.9735, 6.056341]]}, "structure_after_relaxing_A": {"symbols": ["O", "O", "O", "O", "O", "O", "O", "O", "O", "O", "O", "O", "Zr", "Ti", "Ti", "Zr", "Ba", "Ba", "Ba", "Ba"], "cell": [[5.947, 0.0, 0.0], [0.0, 5.947, 0.0], [-0.000251, 0.0, 8.062662]], "positions": [[1.523794, 1.524109, 8.062535], [4.422908, 1.524076, 0.000118], [1.523841, 4.422924, 8.062544], [4.422955, 4.422891, 0.000127], [3e-05, -3.1e-05, 2.085441], [2.973345, 2.973469, 1.94589], [1.449282, 1.449424, 4.031449], [4.497419, 1.449391, 4.031204], [1.449329, 4.497609, 4.031458], [4.497466, 4.497576, 4.031213], [5.946719, 3.1e-05, 5.977221], [2.973404, 2.973531, 6.116772], [-0.0, 0.0, -0.0], [2.9735, 2.9735, -0.0], [-0.000126, 0.0, 4.031331], [2.973374, 2.9735, 4.031331], [2.973371, -3.7e-05, 2.015639], [3e-06, 2.973463, 2.015692], [2.973377, 3.7e-05, 6.047023], [-0.000255, 2.973537, 6.04697]]}}], "superlattice": {"thicknesses_A": {"BaZr₀.₅Ti₀.₅O₃": 22.2, "BaZrO₃": 27.3}, "atoms_held": [1, 3, 6, 8, 11, 14, 17, 20, 23, 26, 29, 31, 34, 36, 39, 42, 45, 48, 51, 53, 56, 59, 63, 66, 70, 73, 76, 79, 82, 85, 89, 92, 95, 98, 102, 105, 108, 111, 115, 118], "structure_before_relaxing_A": {"symbols": ["O", "O", "O", "O", "O", "O", "O", "O", "O", "O", "O", "O", "O", "O", "O", "O", "O", "O", "O", "O", "O", "O", "O", "O", "O", "O", "O", "O", "O", "O", "O", "O", "O", "Zr", "Zr", "Zr", "Ti", "Ti", "Ti", "Ti", "Ti", "Zr", "Zr", "Zr", "Ba", "Ba", "Ba", "Ba", "Ba", "Ba", "Ba", "Ba", "Ba", "Ba", "Ba", "O", "O", "O", "O", "O", "O", "O", "O", "O", "O", "O", "O", "O", "O", "O", "O", "O", "O", "O", "O", "O", "O", "O", "O", "O", "O", "O", "O", "O", "O", "O", "O", "O", "O", "O", "O", "O", "O", "O", "Zr", "Zr", "Zr", "Zr", "Zr", "Zr", "Zr", "Zr", "Zr", "Zr", "Zr", "Zr", "Zr", "Ba", "Ba", "Ba", "Ba", "Ba", "Ba", "Ba", "Ba", "Ba", "Ba", "Ba", "Ba", "Ba"], "cell": [[5.947, 0.0, 0.0], [0.0, 5.947, 0.0], [-0.00069, 0.0, 49.50653]], "positions": [[1.523355, 1.524109, 49.506403], [1.523794, 1.524109, 8.062535], [1.523543, 1.524109, 16.125197], [4.422657, 1.524076, 8.06278], [4.422406, 1.524076, 16.125442], [1.523402, 4.422924, 49.506412], [1.523841, 4.422924, 8.062544], [1.52359, 4.422924, 16.125206], [4.422704, 4.422891, 8.062789], [4.422453, 4.422891, 16.125451], [3e-05, 5.946969, 2.085441], [5.946779, 5.946969, 10.148103], [5.946528, 5.946969, 18.210765], [2.973345, 2.973469, 1.94589], [2.973094, 2.973469, 10.008552], [2.972843, 2.973469, 18.071214], [1.449282, 1.449424, 4.031449], [1.449031, 1.449424, 12.094111], [1.44878, 1.449424, 20.156773], [4.497419, 1.449391, 4.031204], [4.497168, 1.449391, 12.093866], [4.496917, 1.449391, 20.156528], [1.449329, 4.497609, 4.031458], [1.449078, 4.497609, 12.09412], [1.448827, 4.497609, 20.156782], [4.497466, 4.497576, 4.031213], [4.497215, 4.497576, 12.093875], [4.496964, 4.497576, 20.156537], [5.946719, 3.1e-05, 5.977221], [5.946468, 3.1e-05, 14.039883], [2.973404, 2.973531, 6.116772], [2.973153, 2.973531, 14.179434], [2.972902, 2.973531, 22.242096], [0.0, -0.0, -0.0], [5.946749, -0.0, 8.062662], [5.946498, -0.0, 16.125324], [2.973249, 2.9735, 8.062662], [2.972998, 2.9735, 16.125324], [5.946874, -0.0, 4.031331], [5.946623, -0.0, 12.093993], [5.946372, -0.0, 20.156655], [2.973374, 2.9735, 4.031331], [2.973123, 2.9735, 12.093993], [2.972872, 2.9735, 20.156655], [2.973371, 5.946963, 2.015639], [2.97312, 5.946963, 10.078301], [2.972869, 5.946963, 18.140963], [3e-06, 2.973463, 2.015692], [5.946752, 2.973463, 10.078354], [5.946501, 2.973463, 18.141016], [2.973377, 3.7e-05, 6.047023], [2.973126, 3.7e-05, 14.109685], [5.946745, 2.973537, 6.04697], [5.946494, 2.973537, 14.109632], [5.946243, 2.973537, 22.172294], [1.486239, 1.486549, 24.26983], [1.486239, 1.486549, 32.680356], [1.486239, 1.486549, 41.090882], [4.459739, 1.486951, 24.280074], [4.459739, 1.486951, 32.6906], [4.459739, 1.486951, 41.101126], [4.460429, 1.486951, 0.005122], [1.485881, 4.460049, 24.26983], [1.485881, 4.460049, 32.680356], [1.485881, 4.460049, 41.090882], [4.459381, 4.460451, 24.280074], [4.459381, 4.460451, 32.6906], [4.459381, 4.460451, 41.101126], [4.460071, 4.460451, 0.005122], [0.006771, 5.946802, 26.377584], [0.006771, 5.946802, 34.78811], [0.006771, 5.946802, 43.198636], [2.965349, 2.973302, 26.377584], [2.965349, 2.973302, 34.78811], [2.965349, 2.973302, 43.198636], [1.486239, 1.486549, 28.485337], [1.486239, 1.486549, 36.895863], [1.486239, 1.486549, 45.306389], [4.459739, 1.486951, 28.475093], [4.459739, 1.486951, 36.885619], [4.459739, 1.486951, 45.296145], [1.485881, 4.460049, 28.485337], [1.485881, 4.460049, 36.895863], [1.485881, 4.460049, 45.306389], [4.459381, 4.460451, 28.475093], [4.459381, 4.460451, 36.885619], [4.459381, 4.460451, 45.296145], [5.938849, 0.000198, 22.172321], [5.938849, 0.000198, 30.582847], [5.938849, 0.000198, 38.993373], [5.938849, 0.000198, 47.403899], [2.980271, 2.973698, 30.582847], [2.980271, 2.973698, 38.993373], [2.980271, 2.973698, 47.403899], [5.94631, -0.0, 24.274952], [5.94631, -0.0, 32.685478], [5.94631, -0.0, 41.096004], [2.97281, 2.9735, 24.274952], [2.97281, 2.9735, 32.685478], [2.97281, 2.9735, 41.096004], [2.9735, 2.9735, -0.0], [5.94631, -0.0, 28.480215], [5.94631, -0.0, 36.890741], [5.94631, -0.0, 45.301267], [2.97281, 2.9735, 28.480215], [2.97281, 2.9735, 36.890741], [2.97281, 2.9735, 45.301267], [2.972606, 5.946573, 26.377584], [2.972606, 5.946573, 34.78811], [2.972606, 5.946573, 43.198636], [5.946514, 2.973073, 26.377584], [5.946514, 2.973073, 34.78811], [-0.000486, 2.973073, 43.198636], [2.973014, 0.000427, 22.172321], [2.973014, 0.000427, 30.582847], [2.973014, 0.000427, 38.993373], [2.973014, 0.000427, 47.403899], [5.946106, 2.973927, 30.582847], [5.946106, 2.973927, 38.993373], [5.946106, 2.973927, 47.403899]]}, "structure_after_relaxing_A": {"symbols": ["O", "O", "O", "O", "O", "O", "O", "O", "O", "O", "O", "O", "O", "O", "O", "O", "O", "O", "O", "O", "O", "O", "O", "O", "O", "O", "O", "O", "O", "O", "O", "O", "O", "Zr", "Zr", "Zr", "Ti", "Ti", "Ti", "Ti", "Ti", "Zr", "Zr", "Zr", "Ba", "Ba", "Ba", "Ba", "Ba", "Ba", "Ba", "Ba", "Ba", "Ba", "Ba", "O", "O", "O", "O", "O", "O", "O", "O", "O", "O", "O", "O", "O", "O", "O", "O", "O", "O", "O", "O", "O", "O", "O", "O", "O", "O", "O", "O", "O", "O", "O", "O", "O", "O", "O", "O", "O", "O", "O", "Zr", "Zr", "Zr", "Zr", "Zr", "Zr", "Zr", "Zr", "Zr", "Zr", "Zr", "Zr", "Zr", "Ba", "Ba", "Ba", "Ba", "Ba", "Ba", "Ba", "Ba", "Ba", "Ba", "Ba", "Ba", "Ba"], "cell": [[5.947, 0.0, 0.0], [0.0, 5.947, 0.0], [-0.00069, 0.0, 49.50653]], "positions": [[1.483749, 1.485294, 49.450011], [1.523794, 1.524109, 8.062535], [1.523622, 1.524204, 16.125552], [4.422657, 1.524076, 8.06278], [4.422084, 1.524333, 16.125693], [1.483796, 4.461739, 49.45002], [1.523841, 4.422924, 8.062544], [1.523669, 4.422829, 16.125561], [4.422704, 4.422891, 8.062789], [4.422131, 4.422634, 16.125702], [0.001544, 5.946969, 2.08703], [5.946779, 5.946969, 10.148103], [5.945632, 5.946969, 18.215669], [2.978326, 2.973469, 2.013018], [2.973094, 2.973469, 10.008552], [2.972362, 2.973469, 18.065041], [1.445671, 1.451657, 4.043458], [1.449031, 1.449424, 12.094111], [1.445931, 1.447476, 20.165834], [4.497027, 1.443983, 4.04369], [4.497168, 1.449391, 12.093866], [4.497982, 1.44748, 20.16576], [1.445718, 4.495376, 4.043467], [1.449078, 4.497609, 12.09412], [1.445978, 4.499557, 20.165843], [4.497074, 4.502984, 4.043699], [4.497215, 4.497576, 12.093875], [4.498029, 4.499487, 20.165769], [5.943254, 3.1e-05, 5.982985], [5.946468, 3.1e-05, 14.039883], [2.969703, 2.973531, 6.135591], [2.973153, 2.973531, 14.179434], [2.971568, 2.973531, 22.204153], [-0.006072, 0.0, -0.040098], [5.946749, 0.0, 8.062662], [5.946829, 0.0, 16.13139], [2.973249, 2.9735, 8.062662], [2.973045, 2.9735, 16.120153], [5.932914, 0.0, 4.031896], [5.946623, 0.0, 12.093993], [5.945781, 0.0, 20.180626], [2.960867, 2.9735, 4.058817], [2.973123, 2.9735, 12.093993], [2.972044, 2.9735, 20.146511], [2.966357, 5.946963, 2.049453], [2.97312, 5.946963, 10.078301], [2.973365, 5.946963, 18.138056], [-0.007508, 2.973463, 2.049521], [5.946752, 2.973463, 10.078354], [5.945797, 2.973463, 18.138038], [2.975408, 3.7e-05, 6.06189], [2.973126, 3.7e-05, 14.109685], [5.948769, 2.973537, 6.061727], [5.946494, 2.973537, 14.109632], [5.946543, 2.973537, 22.166411], [1.48394, 1.484862, 24.282493], [1.486239, 1.486549, 32.680356], [1.48585, 1.486731, 41.08053], [4.460991, 1.485086, 24.284817], [4.459739, 1.486951, 32.6906], [4.45931, 1.486792, 41.089958], [4.461196, 1.485343, -0.055107], [1.483582, 4.461736, 24.282493], [1.485881, 4.460049, 32.680356], [1.485492, 4.459867, 41.08053], [4.460633, 4.462316, 24.284817], [4.459381, 4.460451, 32.6906], [4.458952, 4.46061, 41.089958], [4.460838, 4.462059, -0.055107], [0.002092, 5.946802, 26.371038], [0.006771, 5.946802, 34.78811], [0.004925, 5.946802, 43.180299], [2.969654, 2.973302, 26.38653], [2.965349, 2.973302, 34.78811], [2.966539, 2.973302, 43.176204], [1.486079, 1.486336, 28.485236], [1.486239, 1.486549, 36.895863], [1.488137, 1.485381, 45.273706], [4.459887, 1.486857, 28.479142], [4.459739, 1.486951, 36.885619], [4.461852, 1.487915, 45.267382], [1.485721, 4.460262, 28.485236], [1.485881, 4.460049, 36.895863], [1.487779, 4.461217, 45.273706], [4.459529, 4.460545, 28.479142], [4.459381, 4.460451, 36.885619], [4.461494, 4.459487, 45.267382], [5.944255, 0.000198, 22.129059], [5.940749, 0.000198, 30.581978], [5.938849, 0.000198, 38.993373], [5.949384, 0.000198, 47.372321], [2.978618, 2.973698, 30.585188], [2.980271, 2.973698, 38.993373], [2.981812, 2.973698, 47.356042], [5.945736, 0.0, 24.269943], [5.94631, 0.0, 32.685478], [5.945776, 0.0, 41.086514], [2.972076, 2.9735, 24.294743], [2.97281, 2.9735, 32.685478], [2.972524, 2.9735, 41.083097], [2.968799, 2.9735, -0.070254], [5.945962, 0.0, 28.478455], [5.94631, 0.0, 36.890741], [5.945315, 0.0, 45.27572], [2.973229, 2.9735, 28.486114], [2.97281, 2.9735, 36.890741], [2.971684, 2.9735, 45.264387], [2.972276, 5.946573, 26.376727], [2.972606, 5.946573, 34.78811], [2.972349, 5.946573, 43.178183], [5.946189, 2.973073, 26.376715], [5.946514, 2.973073, 34.78811], [-0.000777, 2.973073, 43.17823], [2.972874, 0.000427, 22.166416], [2.972457, 0.000427, 30.582855], [2.973014, 0.000427, 38.993373], [2.963595, 0.000427, 47.365544], [5.946515, 2.973927, 30.582847], [5.946106, 2.973927, 38.993373], [5.937874, 2.973927, 47.365482]]}}, "run_times": ["r²SCAN relaxation of a strained layer in the DFT code, 4 runs (20 atoms): 47 to 77 s each on 16 vCPUs (AMD EPYC).", "r²SCAN bands and permittivity of a strained layer in the DFT code, 2 runs (20 atoms): 109 to 113 s each on 16 vCPUs (AMD EPYC).", "r²SCAN, HSE06, dielectric-dependent hybrid and spin–orbit levels of a strained layer in the DFT code, 2 runs (20 atoms): 134 to 157 s each on 16 vCPUs (AMD EPYC).", "r²SCAN relaxation of the superlattice (120 atoms): 279 s on 16 vCPUs (Intel Xeon)."]}